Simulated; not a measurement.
{"formula": "TaWSi4", "space_group": "C2/m", "property": "optical response and colour of a metal", "method": {"name": "r²SCAN", "program": "dft", "known_error": "In our tests on 21 metals, its reflectance near 633 nm missed the measured one by 4 percentage points in the median, but by 19 to 28 in copper, TiN and AuAl₂, and in an earlier test by 38 in VN."}, "notes": ["The spectrum is that of independent particles, without local fields or spin–orbit coupling. The free electrons' damping isn't calculated, but taken as 0.1 eV. The transitions between bands are smeared by 0.1 eV, and their lifetimes, which would smooth peaks and dips, are left out.", "A reflectance is a flat surface's at normal incidence, and the colour is that of its mirror reflection in daylight. They and ε are means over polarisations. The film is free-standing and has that mean ε, and the sunlight is AM1.5G. The sphere is far smaller than the wavelength, and a value for a range is a mean over photon energy.", "The lowest plasmon is taken as the first energy at which ε₁ rises through zero with an ε₂ under 2, or under 5 if that zero is sharp. The strongest peak of energy loss can lie far higher. Over 8 eV ε₁ often grazes zero, so the plasmon can be many eV wide, and another zero could have counted. Its energy hasn't been tested against measurement."], "values": {"unscreened_plasma_energy_of_free_electrons_eV": 4.4, "least_unscreened_plasma_energy_over_polarisations_eV": 3.3, "polarisation_of_plasmon_and_onset": "in the direction in which the crystal conducts best", "lowest_plasmon_eV": 21.38, "interband_onset_eV": null, "reflectance_percent": {"450 nm": 49, "550 nm": 50, "633 nm": 43, "650 nm": 42}, "permittivity_at_633_nm": {"ε1": 20, "ε2": 11}, "interband_ε2": {"0.5 eV": 17, "0.75 eV": 17, "1 eV": 17, "1.25 eV": 11, "1.5 eV": 9.3, "2 eV": 11, "3 eV": 18, "5 eV": 23}, "colour_CIELAB": {"L*": 75, "a*": -5, "b*": 0, "C*": 5}, "sunlight_absorbed_by_an_opaque_piece_percent": 52, "daylight_through_a_10_nm_film_percent": 20, "width_of_hyperbolic_range_eV": 0.0, "absorption_of_a_small_sphere_in_water_um2_per_um3": {"400 to 700 nm": 6.7, "700 to 1350 nm": 6.0}, "mean_interband_ε2_from_800_to_2500_nm": 14}, "structure": {"cell": {"a": 8.594, "b": 3.237, "c": 6.489, "beta": 112.08}, "sites": [["Ta", "2a", 0, 0, 0], ["W", "2c", 0, 0, 0.5], ["Si", "4i", 0.3338, 0, 0.1713], ["Si", "4i", 0.3337, 0, 0.6631]], "relaxed_in": "r²SCAN", "starting_structure": "a calculated one from the Alexandria database"}, "ground_state": {"method": "r²SCAN", "program": "dft", "energy_above_hull_meV_per_atom": 38, "magnetic_order": "none"}, "notes_on_the_results": {"notes": ["The free electrons' plasma energy is 4.40 eV (5.0 along b, 4.8 along c and 3.3 perpendicular to the bc plane). The plasmon is given for light polarised in the direction in which the crystal conducts best. That polarisation's ε₁ first rises through zero at 1.13 eV, but with an ε₂ of 11 that is too damped to count as a plasmon. The lowest zero that is sharp, or has little loss, is the plasmon at 21.38 eV.", "Up to 8 eV, the mean ε₂ of the transitions between bands has local peaks of 23 at 2.4 eV and 24 at 5.3 eV. For light polarised in the direction in which the crystal conducts best, the ε₂ of the transitions between bands is already over 1 at 0.3 eV, the lowest energy that is looked at, so no onset is given. A clear window, in which it stays under 1 just above the plasmon, is looked for only where the plasmon lies under 5 eV.", "At 633 nm, depending on the polarisation, the reflectance runs from 40 to 49%, a contrast of 9 points.", "Between 0.5 and 5 eV, a small sphere of it in water absorbs with its most prominent peak at 1.10 eV, where its cross-section for each volume is 8.2 μm² per μm³ and ε is 0.38 + 8.7i for the polarisation that absorbs most. By 5 eV that cross-section has risen further, to 21. The sphere's plasmon needs ε₁ near −3.5 and a small ε₂.", "From 0.50 eV to 1.12 eV, ε₁ is negative for one polarisation and positive for another, and that is the widest of several such stretches. But to count as hyperbolic it has to be larger in size than ε₂ in both, and no such range is 0.05 eV wide. Within that stretch it comes nearest at 0.76 eV, where ε is −21 + 15i along c and 19 + 31i perpendicular to the bc plane."]}, "run_times": {"this_property": ["r²SCAN single point with independent-particle optics (6 atoms, 768 k-points, 384-point k-mesh for the optics, 59 bands, k·p interpolation between the k-points): 60 s on 4 vCPUs (AMD EPYC)."]}}